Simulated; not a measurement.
{"formula": "SrAg2GeS4", "space_group": "Pmn2_1", "property": "relaxed structure and formation energy", "method": {"name": "r²SCAN+rVV10", "program": "dft"}, "notes": ["The hull is built from a list of measured and predicted phases of these elements, in the same method. Most of those were relaxed by a learned potential and then loosely by DFT, which in a few left the potential's cell as it was.", "In our tests the cohesive energies of 22 transition metals missed by 0.4 eV per atom on average, and a compound carries its elements' errors in proportion.", "A label such as S1 counts that element's sites, in the structure's order.", "r²SCAN+rVV10 puts Cu's and Ag's filled d levels too high, so such a compound's gap is typically 0.6 to 1.1 eV too narrow, and can close."], "values": {"formation_energy_eV_per_atom": -0.836, "energy_above_hull_meV_per_atom": 52, "cohesive_energy_eV_per_atom": 3.92, "band_gap_eV": 1.66, "gap_is_direct": false, "least_direct_gap_eV": 2.06, "density_g_per_cm3": 4.46, "volume_Å3_per_atom": 23.47, "magnetic_order": "none", "dimensions_of_bonding": 3, "is_polar": true, "nearest_neighbours_Å": {"Ge–S": 2.2, "Ag–S": 2.51, "Sr–S": 2.93}, "neighbours": {"Ag": "4 S (2 at 2.51, 1 at 2.54 and 1 at 2.62 Å) [AgS₄, with angles of 94 to 141°]", "Sr": "6 S at 2.93 to 3.42 Å", "Ge": "4 S (2 at 2.20, 1 at 2.22 and 1 at 2.23 Å) [GeS₄ tetrahedron, angles 108 to 114°]", "S1": "1 Ge at 2.22 Å, 2 Ag at 2.51 Å and 2 Sr at 3.04 and 3.42 Å", "S2": "1 Ge at 2.23 Å, 2 Ag at 2.51 Å and 2 Sr at 3.08 and 3.38 Å", "S3": "1 Ge at 2.20 Å, 2 Ag at 2.54 and 2.62 Å and 1 Sr at 2.93 Å"}, "shortest_distances_of_other_pairs_Å": {"Ag–Ge": 3.77, "Ag–Sr": 3.78}, "lowest_mixture_of_other_formulas": [{"formula": "Sr2GeS4", "space_group": "P2_1/m", "share_of_atoms": 0.438, "formation_energy_eV_per_atom": -1.655, "structure_is_from": "the Materials Project"}, {"formula": "Ag8GeS6", "space_group": "Pna2_1", "share_of_atoms": 0.312, "formation_energy_eV_per_atom": -0.216, "structure_is_from": "the Materials Project"}, {"formula": "Ag2GeS3", "space_group": "Cc", "share_of_atoms": 0.25, "formation_energy_eV_per_atom": -0.293, "structure_is_from": "our own calculations"}], "energy_above_that_mixture_meV_per_atom": 29}, "measured": ["Measured on Ag2SrGeS4 (tetragonal): band gap 1.73 eV.", "Measured on Ag2SrGeS4 (tetragonal Ag2BaGeS4 type, I-42m): band gap 1.73 eV (powder, diffuse reflectance).", "Measured on Ag2SrGeS4 (tetragonal, I-42m): density 4.688 g/cm³ (calculated from X-ray cell)."], "structure": {"cell": {"a": 9.38, "b": 6.317, "c": 6.338}, "sites": [["Ag", "4b", 0.251, 0.2232, 0], ["Sr", "2a", 0, 0.2456, 0.4689], ["Ge", "2a", 0, 0.6892, 0.0132], ["S", "2a", 0, 0.3467, 0.9382], ["S", "2a", 0, 0.7218, 0.3636], ["S", "4b", 0.1964, 0.8314, 0.8893]], "relaxed_in": "r²SCAN+rVV10", "before_relaxation": {"source": "a calculated one from the Alexandria database", "space_group": "Pmn2_1", "cell": {"a": 9.149, "b": 6.69, "c": 6.549}, "sites": [["Ag", "4b", 0.2476, 0.203, 0], ["Sr", "2a", 0, 0.2975, 0.4702], ["Ge", "2a", 0, 0.6916, 0.0074], ["S", "2a", 0, 0.3631, 0.9294], ["S", "2a", 0, 0.7253, 0.3496], ["S", "4b", 0.2009, 0.835, 0.8831]]}}, "notes_on_the_results": {"notes": ["DFT reaches this structure both by itself and after a learned potential has taken the relaxation's first steps. No distortion of lower symmetry was looked for, except any that an order of spins or orbitals brings, so the crystal may be unstable against one.", "Through its 4 S, Ag shares edges with 2 Sr, and corners with 4 Ag (Ag–S–Ag 111 to 139°), 2 Sr and 4 Ge. Through its 6 S, Sr shares edges with 4 Ag and 1 Ge, and corners with 4 Ag, 4 Sr (Sr–S–Sr 156 to 157°) and 4 Ge. Through its 4 S, Ge shares an edge with 1 Sr, and corners with 8 Ag and 4 Sr.", "The formation energy is relative to fcc Ag, fcc Sr (ferromagnetic in r²SCAN+rVV10, unlike the real metal; the moments lower that metal by about 8 meV per Sr atom), diamond Ge and orthorhombic S₈.", "The crystal lies 52 meV per atom above another structure of this formula, one from OQMD in space group I222. That structure has a formation energy of −0.888 eV per atom and 22.1 Å³ per atom, and is listed with 8 atoms in its primitive cell. On its own mesh of k-points, that structure's gap is 0.8 eV in r²SCAN+rVV10 (a full calculation, which looks between those k-points, may find it up to 1 eV narrower, or closed).", "No moments survive from a start with parallel spins.", "The band gap is indirect, from the zone-boundary point k = (0, 0.5, 0) to Γ. The least direct gap lies at Γ. Here k is in the reciprocal axes of the conventional cell."], "on_the_method": {"known_error": "On compounds with a large volume per atom in our tests, it missed measured formation enthalpies by 0.06 eV per atom and volumes by 1.7% on average. Its competing phases and elements may have used any of our builds. Put on one zero, their energies agreed within 0.13 meV per atom in nine of ten, but about one magnetic run in fifty ended in another state."}}, "run_times": {"relaxation_and_ground_state": ["The learned potential PET-MAD, first guess at the structure, which DFT may not use (16 atoms): 12 s on 4 vCPUs (AMD EPYC).", "r²SCAN+rVV10 single point, 3 runs (16 atoms): from 17 s (24 k-points, spin-polarised) to 44 s (100 k-points) on 4 vCPUs, summing to 80 s.", "r²SCAN+rVV10 relaxation, 2 runs (16 atoms): 16 s (24 k-points, 7 steps) and 16 s (3×3×3 k-mesh, 6 steps) on 16 vCPUs (AMD EPYC).", "r²SCAN+rVV10 single point with band energies (16 atoms, 24 k-points, bands at 67 k-points): 11 s on 16 vCPUs (AMD EPYC).", "r²SCAN+rVV10 single point with band energies (16 atoms, 24 k-points, bands at 18 k-points): 25 s on 4 vCPUs (Intel Xeon).", "Together these used 19 vCPU-minutes."]}}